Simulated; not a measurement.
{"what": "Modifying a surface, as before an etch: OH replaced by Br, on a rearranged form of hydroxylated tetragonal SrTiO₃(001), SrO-ended, with OH that bridge two Sr and lattice OH", "coverage": "4 exchanges in the cell, which is 3.3 per nm², or 1 for each (1×1) cell of the unreconstructed face (a tetragonal cell, with twice the cubic one's area)", "series": "The coverage changes, through 1, 2, 4, 6 and 8 in the cell.", "method": "Plane-wave PAW DFT in our DFT code, with a smooth cutoff centred on 570 eV, a Γ-centred 2×2 mesh, a dipole correction, and Gaussian smearing of 0.02 eV, extrapolated to zero. Slabs and gases were relaxed in r²SCAN+rVV10. RPBE, rev-vdW-DF2 and HSE06 are single points on the r²SCAN+rVV10 structures and lattice, and of those only rev-vdW-DF2 has dispersion. The cell keeps the untreated lattice, so a modified layer can be strained. Energies have no zero-point, thermal or spin–orbit terms, and none is a barrier. Each slab's energy had a search for lower electronic states, spin-polarised ones included (a lighter one in HSE06). Each gas is the lowest of a few shapes, in each functional's own lowest spin, which needn't be the measured ground state.", "starting_surface": "Sr₂₄Ti₁₆H₁₆O₆₄, over 121.1 Å². The slab was cut from the bulk crystal, with 5 planes, of which the lowest 2 are held. Water was split on it, at places that were sought with the learned potential PET-MAD and ranked in r²SCAN+rVV10. Its back has the same ending, which is held too. This slab is the plain cut of the crystal's low-temperature form, and leaves out any reconstruction of the real face. Its octahedra have turned to tilt mainly about an axis in the plane, unlike the bare slab's. Its indices are the cubic cell's. All that, and any count in its name, describes the surface as it was first made. A further search with nothing added, on learned potentials and then in DFT, found a rearranged form, which is the start here. Its energy against the first, in eV a cell, is -0.54 in r²SCAN+rVV10, -0.67 in RPBE and -0.52 in rev-vdW-DF2. Back bonds broken: none. New ones: none. A real surface needn't have this form.", "search": "Basin hopping with short anneals, on the learned potentials PET-MAD-XS and PET-MAD-S (1.6), which have no spin, tried 6,455 structures, with the added atoms on the surface, in its bonds and beneath it. The lowest from a search that began on the surface as it was first made was a start and a candidate too. The lowest structures with other added elements were also tried here, first on a learned potential. The surface's own atoms could move, but none was added or lost beyond the exchange, which fixes only the net composition. A structure didn't count if a molecule had come off (but for a hydride that hydrogen bonds hold), if two like added atoms had bonded, if one lay among the held atoms, or if it stood over 6 Å above the starting top. DFT calculated 18 of them and relaxed 14, with PET-MAD-S choosing the optimiser's steps. The lowest in this cell needn't be the real surface's form, nor one that it can reach.", "known_errors": "This surface's values haven't been checked against measurements. On elemental metals, r²SCAN+rVV10 overbound 14 measured adatoms by a mean 12% of their bonds (0.41 eV), and RPBE erred by 5%. Against nine measured enthalpies of reactions among main-group gases, the bare electronic energies were off by a mean 2% (0.16 eV) in r²SCAN+rVV10, 8% in RPBE, 5% in rev-vdW-DF2 and 2% in HSE06. Against four of tungsten's fluorides, which also lack spin–orbit coupling, r²SCAN+rVV10 overbound by a mean 7% (0.9 eV). Removal energies haven't been checked against measurements, and aren't etch rates. They can jump by several eV between coverages, with how well the hole heals. Of about 1,600 whose remaining atoms another calculation also reached, a fifth were over 10% lower with the rest in its lowest known form. RPBE's removal energies can be far below the others'. In one test each on Si, TiN and HfO₂, relaxing the slabs in RPBE at its own volume raised them by 1, 5 and 19% (up to 0.65 eV), which closed under a fifth of that difference. A second search, twice as hard and from another seed, ended over 0.05 eV a cell above or below the first in 3 of 78 plain overlayers, and in 33 of 76 rebuilt layers. Those 33 differed by a median 3% of the mean reaction energy (0.04 eV), and four by over 10%. On the same structures and one k-point, VASP differed from our DFT code by a mean 0.7% in both 173 reaction energies (0.01 eV) and 100 removal energies (0.03 eV).", "lowest_structure_in_r²SCAN+rVV10": "The added atoms lie on the surface, and break none of its back bonds.", "reaction_energies_eV (negative is downhill)": [{"reaction": "OH(surface) + HBr(g) → Br(surface) + H₂O(g)", "mean_from_the_starting_surface": {"r²SCAN+rVV10": -1.07, "RPBE": -0.97, "rev-vdW-DF2": -0.95, "HSE06": -1.07}, "methods_on_its_sign": "they agree", "mean_from_2_to_4_in_the_cell": {"r²SCAN+rVV10": -0.93, "RPBE": -0.83, "rev-vdW-DF2": -0.82, "HSE06": -0.92}}, {"reaction": "OH(surface) + 1/2 Br₂(g) → Br(surface) + 1/2 O₂(g) + 1/2 H₂(g)", "mean_from_the_starting_surface": {"r²SCAN+rVV10": 0.89, "RPBE": 0.92, "rev-vdW-DF2": 1.03, "HSE06": 1.0}, "methods_on_its_sign": "they agree"}], "taking_off_an_atom": {"about": "The energy to take one atom of the surface into the gas, alone or with ligands from within 5 Å. PET-MAD-S ranked up to 12 unlike atoms that have enough within that reach, mostly with only their own and the nearest others, and DFT relaxed what the easiest of those left behind. That had no further search, so each value is an upper bound on its reaction's energy in this cell. A lone atom was taken from a modified site. Bonds and moves are net changes, since a like atom can drop into the hole. Only these products were tried.", "from_this_surface": [{"leaves_as": "SrBr₂(g)", "its_unpaired_electrons_in_r²SCAN+rVV10": 0, "energy_eV": {"r²SCAN+rVV10": 4.33, "RPBE": 2.41, "rev-vdW-DF2": 3.98, "HSE06": 3.37}, "methods_on_the_sign": "they agree", "bonds_cut": {"Sr–O": 5, "Sr–Br": 3}, "net_bonds_gained_by_the_rest": {"Sr–O": 1}, "its_ligands": "It had 1 of its 2 ligands, and took 1 from other atoms.", "atoms_tried": 1, "largest_move_of_the_rest_Å": 0.93}]}, "the_modified_layer": {"about": "All in r²SCAN+rVV10, as means over each group. For the surface's own atoms, two numbers are the values before and after the modification. Bonds are judged by distance. A back bond joins two of the starting surface's atoms, other than H and terminal groups, and counts as broken once it's 25% longer or another atom has gone into it. ICOHP (more negative for a stronger covalent bond, and not a bond energy) and the bond order ICOBI come from our DFT code's own, still provisional projection, and compare only between bonds of the same elements. Bader's charges are left out where their basins are in doubt. Löwdin's depend on the projection, and show only trends. An H on an anion can lie near enough to Sr to count as bonded to it, here and in the removals, which is only a contact.", "added_atoms": [{"atoms": "4 Br, bonded to 2 Sr", "height_over_those_Å": 2.36, "Bader_charge_e": -0.76, "Löwdin_charge_e": -0.64, "Br–Sr": {"length_Å": 3.073, "ICOHP_eV": -1.05, "ICOBI": 0.18}}], "lowest_and_highest_added_atom_over_the_starting_top_Å": [-0.21, -0.2], "mean_distance_to_the_nearest_like_added_atom_Å": {"Br": 5.22}, "the_surface's_atoms": [{"atoms": "8 Sr, bonded to 1 Br of the added atoms", "rise_Å": 0.02, "Bader_charge_e": [1.63, 1.62], "change_of_Löwdin_charge_e": -0.02, "back_bonds_an_atom": {"before": 6.0, "kept": 5.0, "lost_in_the_exchange": 1.0}, "kept_back_bonds": {"to": "O", "length_Å": [2.613, 2.619], "ICOHP_eV": [-0.72, -0.7], "ICOBI": [0.092, 0.089]}}], "broken_back_bonds_in_the_cell": 0}, "levels_eV": {"about": "The edges are the highest filled and lowest empty levels on the mesh, from the vacuum over the top face. The whole slab's are often states of its untreated back, so the upper half's take only levels with a third or more of their weight above about the starting slab's middle, and can jump by 1 eV or more as a level crosses that share. They are a thin slab's, which may be surface states, and aren't the bulk's ionisation energy or electron affinity.", "edges": {"r²SCAN+rVV10": {"before": {"whole_slab": [-4.96, -2.39], "upper_half": [-4.97, -2.39]}, "after": {"whole_slab": [-7.75, -5.26], "upper_half": [-7.75, -5.19]}}, "HSE06": {"before": {"whole_slab": [-5.65, -1.96], "upper_half": [-5.66, -1.96]}, "after": {"whole_slab": [-8.28, -4.86], "upper_half": [-8.28, -4.78]}}}, "rise_of_the_vacuum_level_over_the_held_atoms'_potential": {"r²SCAN+rVV10": 2.88, "RPBE": 2.78, "rev-vdW-DF2": 2.75, "HSE06": 2.91}}, "other_structures": {"others_that_r²SCAN+rVV10_relaxed_to_within_0.01_to_0.2_eV_a_cell": 0, "some_with_other_sites_or_bonds (which needn't be the next lowest)": [{"r²SCAN+rVV10_energy_above_this_one_eV_a_cell": 0.28, "added_atoms": "3 Br bonded to 2 Sr; 1 Br bonded to 4 Sr. Broken bonds of the surface's own: 1. New ones: 1."}]}, "structure": {"about": "Relaxed in r²SCAN+rVV10, in Cartesian Å, and without its 92 deepest atoms.", "cell": [[11.005, 0.0, 0.0], [0.0, 11.005, 0.0], [0.0, 0.0, 32.0]], "added": ["Br 6.74 4.27 14.69", "Br 1.52 3.99 14.69", "Br 7.02 9.49 14.69", "Br 1.24 9.77 14.69"], "others": ["H 0.11 10.91 13.25", "H 2.65 2.86 13.25", "H 8.15 8.36 13.25", "H 5.60 5.41 13.25", "O 10.71 0.30 12.44", "O 3.05 2.46 12.44", "O 8.55 7.96 12.44", "O 5.21 5.80 12.44", "Sr 8.31 5.46 12.33", "Sr 2.70 5.56 12.33", "Sr 8.21 0.06 12.33", "Sr 2.81 10.96 12.33", "Sr 5.56 2.70 12.33", "Sr 5.45 8.31 12.33", "Sr 0.05 8.20 12.32", "Sr 10.95 2.80 12.32", "O 8.42 2.58 12.27", "O 5.33 0.17 12.27", "O 10.84 5.67 12.27", "O 2.92 8.09 12.27"]}, "run_times": ["r²SCAN+rVV10 relaxation of the starting surface in our DFT code, with other functionals' single points, 2 runs (120 atoms): 995 to 2,414 s each on 16 vCPUs (Intel Xeon).", "r²SCAN+rVV10 relaxations of a gas in our DFT code, with other functionals' single points, 6 runs (2 to 3 atoms): 29 to 800 s each on 8 vCPUs (AMD EPYC, AMD EPYC 9755).", "relaxations with the treatment undone, on the learned potential PET-MAD-S (1.6): 79 s on 16 vCPUs (Intel Xeon 6975P-C).", "HSE06 single points in our DFT code, from r²SCAN+rVV10's states, 2 runs (116 to 120 atoms): 66 to 103 s each on one H100.", "basin hopping on the learned potentials PET-MAD-XS and PET-MAD-S (1.6), 3 runs (116 atoms): 1,186 to 1,534 s each on 16 vCPUs (AMD EPYC).", "r²SCAN+rVV10 relaxations of a coverage's candidates in our DFT code, with other functionals' single points (116 atoms): 4,033 s on 16 vCPUs (AMD EPYC).", "relaxations with a learned potential, and not DFT (116 atoms): 2 s on one shared H100.", "r²SCAN+rVV10 relaxations of the surfaces that products leave behind, in our DFT code, with other functionals' single points (113 atoms): 733 s on 16 vCPUs (AMD EPYC)."]}